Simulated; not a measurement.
{"formula": "V12NiAl3", "space_group": "Pmmm", "property": "relaxed structure and formation energy", "method": {"name": "r²SCAN", "program": "dft", "known_error": "On magnetic metals in our tests, it missed measured formation enthalpies by 0.08 eV per atom and volumes by 2% on average. Its competing phases and elements may have used any of our builds. Put on one zero, their energies agreed within 0.13 meV per atom in nine of ten, but about one magnetic run in fifty ended in another state."}, "notes": ["A learned potential took the relaxation's first steps, and DFT finished it. No distortion of lower symmetry was looked for, except any that an order of spins or orbitals brings, so the crystal may be unstable against one.", "The hull is built from a list of measured and predicted phases of these elements, in the same method. Most of those were relaxed by a learned potential and then loosely by DFT, which in a few left the potential's cell as it was.", "In our tests the cohesive energies of 22 transition metals missed by 0.4 eV per atom on average, and a compound carries its elements' errors in proportion.", "The states at the Fermi level are averaged over about 0.1 eV.", "A label such as V1 counts that element's sites, in the structure's order.", "The formation energy is relative to bcc V, ferromagnetic fcc Ni and fcc Al.", "Our list of phases has no other structure of this formula, so none was compared."], "caution": "Some of these results are doubtful; see the notes after them.", "structure": {"cell": {"a": 4.711, "b": 4.742, "c": 9.552}, "sites": [["V", "2m", 0, 0.2553, 0], ["V", "2n", 0, 0.2362, 0.5], ["V", "2s", 0.5, 0, 0.1145], ["V", "2s", 0.5, 0, 0.3681], ["V", "4x", 0.2541, 0.5, 0.2436], ["Ni", "1f", 0.5, 0.5, 0], ["Al", "1h", 0.5, 0.5, 0.5], ["Al", "2q", 0, 0, 0.2485]], "relaxed_in": "r²SCAN", "before_relaxation": {"source": "a calculated one from the Alexandria database", "space_group": "Pmmm", "cell": {"a": 4.741, "b": 4.765, "c": 9.603}, "sites": [["V", "2m", 0, 0.2543, 0], ["V", "2n", 0, 0.2392, 0.5], ["V", "2s", 0.5, 0, 0.1167], ["V", "2s", 0.5, 0, 0.3688], ["V", "4x", 0.2542, 0.5, 0.2438], ["Ni", "1f", 0.5, 0.5, 0], ["Al", "1h", 0.5, 0.5, 0.5], ["Al", "2q", 0, 0, 0.2494]]}}, "values": {"formation_energy_eV_per_atom": -0.171, "energy_above_hull_meV_per_atom": 80, "cohesive_energy_eV_per_atom": 4.64, "band_gap_eV": 0.0, "states_at_fermi_level_per_eV_per_atom": 1.19, "unenhanced_sommerfeld_coefficient_mJ_per_K2_per_mol_of_atoms": 2.81, "density_g_per_cm3": 5.84, "volume_Å3_per_atom": 13.34, "magnetic_order": "ferrimagnetic", "kind_of_order_is_decided_in_this_method": false, "net_moment_μB_per_formula_unit": 0.5, "dimensions_of_bonding": 3, "is_polar": false, "nearest_neighbours_Å": {"V–V": 2.19, "V–Ni": 2.6, "V–Al": 2.62}, "neighbours": {"V1 and V3": "10 V (2 at 2.19 to 2.42 and 8 at 2.86 to 2.91 Å), 2 Ni at 2.61 to 2.63 Å and 2 Al at 2.66 to 2.68 Å", "V2 and V4": "10 V (2 at 2.24 to 2.52 and 8 at 2.89 to 3.00 Å) and 4 Al at 2.62 to 2.69 Å", "V5": "10 V (2 at 2.32 to 2.39 and 8 at 2.86 to 3.00 Å), 1 Ni at 2.60 Å and 3 Al (2 at 2.66 and 1 at 2.71 Å)", "Ni": "12 V (4 at 2.60, 4 at 2.61 and 4 at 2.63 Å) [distorted icosahedron]", "Al1": "12 V (4 at 2.67, 4 at 2.69 and 4 at 2.71 Å) [icosahedron]", "Al2": "12 V at 2.62 to 2.68 Å [icosahedron]"}, "lowest_mixture_of_other_formulas": [{"formula": "V3Al", "space_group": "Fm-3m", "share_of_atoms": 0.75, "formation_energy_eV_per_atom": -0.278, "structure_is_from": "our own calculations"}, {"formula": "V3Ni", "space_group": "Pm-3n", "share_of_atoms": 0.25, "formation_energy_eV_per_atom": -0.17, "structure_is_from": "the Materials Project"}], "energy_above_that_mixture_meV_per_atom": 80}, "notes_on_the_results": {"notes": ["The relaxed crystal is itself among the listed phases, one from Alexandria.", "The magnetic order is undecided, since the lowest states are too close to rank with confidence. DFT often gives a metal weak moments that the real one lacks, so this one's may not be real."]}, "run_times": {"relaxation_and_ground_state": ["The learned potential PET-OMat, first guess at the structure, which DFT may not use (16 atoms): 12 s on 4 vCPUs (AMD EPYC).", "r²SCAN single point, 2 runs (16 atoms): 17 s (196 k-points, light settings) and 23 s (48 k-points, spin-polarised) on 4 vCPUs (AMD EPYC).", "r²SCAN single point, 11 runs (16 atoms): from 12 s (216 k-points, spin-polarised, light settings) to 41 s (448 k-points, spin-polarised) on 16 vCPUs, summing to 4.0 min.", "r²SCAN relaxation, 2 runs (16 atoms): 24 s (432 k-points, 4 steps) and 46 s (180 k-points, spin-polarised, 6 steps) on 16 vCPUs (AMD EPYC).", "r²SCAN single point, 3 runs (spin-polarised): from 2.5 min (32 atoms, 216 k-points) to 5.5 min (32 atoms, 108 k-points, light settings) on 16 vCPUs (AMD EPYC), summing to 13 min.", "r²SCAN relaxation (32 atoms, 216 k-points, spin-polarised, 5 steps): 13 min on 16 vCPUs (AMD EPYC).", "r²SCAN single point with band energies (16 atoms, 432 k-points, bands at 207 k-points, spin-polarised): 62 s on 16 vCPUs (AMD EPYC).", "Together these used 8.7 vCPU-hours."]}}